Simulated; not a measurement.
{"formula": "RuGa3", "space_group": "P4_2/mnm", "property": "relaxed structure and formation energy", "method": {"name": "r²SCAN", "program": "dft", "known_error": "On alloys and other crystals with few anions or none in our tests, it missed measured formation enthalpies by 0.05 eV per atom and volumes by 1.5% on average."}, "notes": ["A learned potential took the relaxation's first steps, and DFT finished it. No distortion of lower symmetry was looked for, except any that an order of spins or orbitals brings, so the crystal may be unstable against one.", "The hull is built from a list of measured and predicted phases of these elements, in the same method. Most of those were relaxed by a learned potential and then loosely by DFT, which in a few left the potential's cell as it was.", "In our tests the cohesive energies of 22 transition metals missed by 0.4 eV per atom on average, and a compound carries its elements' errors in proportion.", "A label such as Ga1 counts that element's sites, in the structure's order.", "The formation energy is relative to hcp Ru and α-Ga.", "Our list of phases has no other structure of this formula, so none was compared.", "In an intermetallic compound, boride, carbide or silicide of a transition metal, the gap in r²SCAN can be too wide as well as too narrow."], "caution": "Some of these results are doubtful; see the notes after them.", "values": {"formation_energy_eV_per_atom": -0.398, "energy_above_hull_meV_per_atom": 0, "cohesive_energy_eV_per_atom": 4.1, "band_gap_eV": 0.58, "gap_is_direct": false, "least_direct_gap_eV": 0.92, "density_g_per_cm3": 7.34, "volume_Å3_per_atom": 17.55, "magnetic_order": "none", "dimensions_of_bonding": 3, "is_polar": false, "nearest_neighbours_Å": {"Ru–Ga": 2.43}, "neighbours": {"Ru": "8 Ga (2 at 2.43, 2 at 2.46 and 4 at 2.57 Å) and 1 Ru at 2.92 Å", "Ga1": "2 Ru at 2.43 Å (180° apart) and 8 Ga (4 at 2.91 and 4 at 3.03 Å)", "Ga2": "3 Ru (1 at 2.46 and 2 at 2.57 Å) and 6 Ga at 2.82 to 3.16 Å"}, "lowest_mixture_of_other_formulas": [{"formula": "RuGa2", "space_group": "Fddd", "share_of_atoms": 0.75, "formation_energy_eV_per_atom": -0.439, "structure_is_from": "the Materials Project"}, {"formula": "Ga", "share_of_atoms": 0.25}], "energy_above_that_mixture_meV_per_atom": -69}, "measured": ["Measured at an unlisted temperature: a = 6.473 Å and c = 6.706 Å (Häussermann et al., Journal of Solid State Chemistry 165, 94, 2002; COD 1534872). The relaxed volume is 0.1% smaller. In the measured cell, the relaxed fractional coordinates put every atom within 0.01 Å of its measured place.", "Measured: volume 17.56 Å³/atom (diffraction)."], "structure": {"cell": {"a": 6.46, "c": 6.728}, "sites": [["Ru", "4f", 0.1598, 0.1598, 0], ["Ga", "4c", 0, 0.5, 0], ["Ga", "8j", 0.3455, 0.3455, 0.2655]], "relaxed_in": "r²SCAN", "before_relaxation": {"source": "a measured one from the Crystallography Open Database", "space_group": "P4_2/mnm", "cell": {"a": 6.473, "c": 6.706}, "sites": [["Ru", "4f", 0.159, 0.159, 0], ["Ga", "4c", 0, 0.5, 0], ["Ga", "8j", 0.3453, 0.3453, 0.264]]}}, "notes_on_the_results": {"notes": ["With a gap as narrow as this crystal's, r²SCAN can put the wrong valley lowest, as it does in Ge.", "The relaxed crystal is itself among the listed phases, one from the Materials Project, and the Materials Project or the COD lists a sample in its space group.", "No moments survive from a start with parallel spins.", "The band gap is indirect, from a point near k = (0.43, 0.43, 0.5) to a point near k = (0.01, 0.01, 0.38). The least direct gap lies at a point near k = (0.43, 0.43, 0.5). Here k is in the reciprocal axes of the conventional cell."]}, "run_times": {"relaxation_and_ground_state": ["r²SCAN single point, 2 runs (16 atoms): 22 s (128 k-points) and 40 s (36 k-points, spin-polarised) on 4 vCPUs (Intel Xeon).", "r²SCAN relaxation (16 atoms, 5×5×5 k-mesh, 5 steps): 16 s on 16 vCPUs (AMD EPYC).", "r²SCAN single point with band energies (16 atoms, 5×5×5 k-mesh, bands at 68 k-points): 13 s on 16 vCPUs (AMD EPYC).", "r²SCAN single point with band energies, 2 runs (16 atoms, 5×5×5 k-mesh): 17 s (bands at 12 k-points) and 29 s (bands at 34 k-points) on 4 vCPUs (AMD EPYC).", "Together these used 15 vCPU-minutes."]}}